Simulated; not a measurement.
{"formula": "Sc2SiO4(CO3)", "space_group": "P-1", "property": "refractive index and optical absorption", "method": {"name": "r²SCAN by independent particles, moved to HSE06's gap, without excitons, local fields, phonons or spin–orbit coupling", "program": "dft", "known_error": "In our tests on 54 crystals with direct gaps over 1.2 eV, it missed the refractive index measured below the gap by 3% on average, while Abbe numbers were about a quarter too high, and absorption near the edge was often only half the measured."}, "notes": ["Coordinates of k are in the reciprocal axes of the conventional cell.", "The remaining notes are on the crystal's structure and ground state.", "The gap in r²SCAN is typically 20 to 30% too narrow, by our tests."], "structure": {"cell": {"a": 6.194, "b": 6.33, "c": 6.38, "alpha": 94.26, "beta": 94.84, "gamma": 116.1}, "sites": [["Sc", "2i", 0.25, 0.3091, 0.0831], ["Sc", "2i", 0.2506, 0.8229, 0.3289], ["Si", "2i", 0.2321, 0.751, 0.8388], ["C", "2i", 0.3012, 0.2645, 0.5798], ["O", "2i", 0.0406, 0.4599, 0.2325], ["O", "2i", 0.1461, 0.2491, 0.7033], ["O", "2i", 0.1722, 0.913, 0.019], ["O", "2i", 0.2314, 0.1663, 0.3838], ["O", "2i", 0.358, 0.9003, 0.652], ["O", "2i", 0.4042, 0.6497, 0.9541], ["O", "2i", 0.4726, 0.6296, 0.3529]], "relaxed_in": "r²SCAN", "starting_structure": "a guess, made by putting other elements into another crystal's structure, and relaxing or resizing it with learned potentials"}, "values": {"refractive_index_at_long_wavelengths": 1.85, "electronic_permittivity": 3.43, "refractive_index_at_589_nm": 1.88, "refractive_index_at_589_nm_by_polarisation": {"at 20° from b": 1.82, "at 23° from c": 1.9, "nearly perpendicular to the bc plane": 1.92}, "birefringence_at_long_wavelengths": 0.093, "birefringence_at_589_nm": 0.098, "abbe_number": 49, "onset_of_direct_absorption_at_1_per_μm_eV": 5.99, "onset_above_band_gap_eV": 0.16, "onset_of_direct_absorption_at_10_per_μm_eV": 6.68, "direct_absorption_at_589_nm_per_μm": 0, "efficiency_of_an_ideal_solar_cell_0.5_μm_thick_by_direct_absorption_percent": 0.0}, "ground_state": {"method": "r²SCAN", "program": "dft", "energy_above_hull_meV_per_atom": 4, "magnetic_order": "none"}, "notes_on_the_results": {"notes": ["Every transition is moved up by 1.50 eV, which makes the least direct gap 5.96 eV, as in HSE06. The band gap in HSE06 is 5.82 eV, and without phonons nothing is absorbed between the two.", "The transition across r²SCAN's least direct gap, at a point near k = (0.38, 0.09, 0.23), is weak: its Kane energy 2|p|²/m is 0.04 eV, as a mean over polarisations. The first transition at that point whose mean Kane energy is 1 eV or more lies 2.33 eV higher.", "Some polarisation reaches 1 per μm at 5.96 eV, and at 6.31 eV all of them do, a spread of 0.34 eV. The first polarisation lies at 14° from c and the last at 16° from b, 65° apart.", "Up to 13 eV, the mean ε₂, smoothed, has a peak of 4.7 at 8.4 eV.", "The onsets share the error of HSE06's gap. In our tests on crystals other than halides to which it gave 4 to 6 eV, HSE06 missed 14 measured band gaps by 0.4 eV on average, nearly always too narrow, and 28 edges of absorption by as much, either way."]}, "run_times": {"this_property": ["HSE06 single point with band energies (22 atoms, 3×3×3 k-mesh, bands at 9 k-points): 29 s on 16 vCPUs (AMD EPYC).", "r²SCAN single point with independent-particle optics, 2 runs (22 atoms, 96 k-points): 15 s (1 k-point for the optics, 54 empty bands) and 3.9 min (75 empty bands) on 16 vCPUs (AMD EPYC).", "Together these used 74 vCPU-minutes."]}}